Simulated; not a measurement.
{"formula": "V3S4", "space_group": "C2/m", "property": "magnetocrystalline anisotropy and orbital moments", "method": {"name": "r²SCAN with spin–orbit coupling, in the projected form, by second variation, summed by tetrahedra, without the spins' canting", "program": "dft", "known_error": "On 20 ferromagnetic metals in our tests, given their measured structures and orders, it had the measured easy direction for 16 and the anisotropy constant within a factor of two for 10, but another order can reverse its sign. r²SCAN has no unique form for spins that can tilt. On 60 random magnets with small cells, in the DFT code but with smearing, older PAW data and coarser k-meshes, the spin–orbit part in its multicollinear form, which we trust less, differed from the projected form's by a median of 21%, and had the other sign for 6."}, "notes": ["These values belong to the calculated collinear order, which may well not be the real one, and another order would have others.", "The anisotropy is for 0 K, and includes the dipolar energy. We haven't tested the orbital moments against measurements.", "The remaining notes are on the crystal's structure and ground state.", "r²SCAN can give a metal moments that are too large, or that the real one lacks, and can choose the wrong order.", "r²SCAN's large moments on V made several metals' volumes over 5% too large in our tests."], "caution": "The crystal's structure or ground state is in some doubt; see the notes after the results.", "structure": {"cell": {"a": 12.697, "b": 3.401, "c": 6.013, "beta": 116.42}, "sites": [["V", "2a", 0, 0, 0], ["V", "4i", 0.2596, 0, 0.2921], ["S", "4i", 0.1165, 0, 0.4458], ["S", "4i", 0.3645, 0, 0.0232]], "relaxed_in": "r²SCAN", "starting_structure": "a measured one from the Crystallography Open Database"}, "values": {"anisotropy_constant_MJ_per_m3": 0.14, "anisotropy_energy_meV_per_magnetic_atom": 0.033, "easy_axis": "[−0.93 1 −0.92]", "hard_axis": "[0.10 1 0.13]", "direction_is_clear_of_the_k_point_error": true, "orbital_moments_μB": {"spins along [−0.93 1 −0.92]": {"V1": -0.022, "V2": -0.024}, "spins along [−0.03 −0.11 1]": {"V1": -0.019, "V2": -0.019}}}, "ground_state": {"method": "r²SCAN", "program": "dft", "energy_above_hull_meV_per_atom": 0, "magnetic_order": "antiferromagnetic"}, "notes_on_the_results": {"notes": ["In the calculated order, spins are parallel out to 2.97 Å, and opposed in half of the V2–V2 pairs at 3.12 Å and in all of the V1–V1 pairs at 3.40 Å. An element's sites are numbered as they come in the structure. The real crystal's pattern can be another.", "Spin–orbit coupling is added to the collinear state by second variation. In r²SCAN the spin moments within atomic spheres are V1 ±1.83, V2 ±1.71, S1 ±0.04 μB.", "The easiest direction is [−0.93 1 −0.92]. Spins along [−0.03 −0.11 1] cost 0.0327 meV per magnetic atom more, and along [0.10 1 0.13], the hardest, 0.0800. The barrier between the first two is K = 0.135 MJ/m³, to within about 0.001 from the k-points and how they are summed. The order has less symmetry than the crystal, and this is for the domain whose spins are reversed by the shortest step along [110] and kept by that along [1 −1 0].", "In meV per magnetic atom, the energy along [−0.03 −0.11 1] less that along [−0.93 1 −0.92] is made of +0.0231 from spin–orbit coupling in second variation with smearing, +0.0007 from removing the smearing and +0.0089 from the dipolar fields between the atoms (without a sample's shape). Half the change in each element's spin–orbit energy is V +0.0163, S +0.0069. That splits what two elements cause together equally between them, and would add up to the first part if second order were exact.", "Orbital moments are means over a site's atoms, projected on orthogonalised (Löwdin) atomic orbitals, in second variation, and positive where parallel to the atom's spin.", "The dipolar part is summed over the spin density of the run without spin–orbit coupling. It leaves out each atom's field on itself, taking an atom to be all the points that lie nearest to it. With touching spheres as the atoms, it would be +0.0075 meV per magnetic atom, in place of +0.0089.", "In its projected form, r²SCAN sees the spin density only along the direction that is being tested, so a tilt of the spins away from that direction has no exchange field. Symmetry lets the spins cant when they lie along some of these directions. The projected form leaves out the energy of that canting, which can exceed the whole anisotropy, and reverse its sign.", "The finest k-mesh has 1,440 points. The directions' energies are summed on it by tetrahedra, which have no smearing but converge more slowly with the k-mesh. The density, the spin and orbital moments and the elements' shares have a Gaussian smearing of 0.1 eV. The PAW data and the cutoff, of 429 eV, are the defaults of the DFT code.", "The remaining notes are on the crystal's structure and ground state.", "Its volume ends 6% larger than in the measured structure from which it began, which is beyond the usual error.", "In its magnetic order, a distortion strains the crystal by up to 1.0% and shifts atoms by up to 0.02 Å, which is averaged out in the structure that is given.", "The ground state's bands, in r²SCAN, touch or overlap only slightly, and that functional can close a real gap."]}, "run_times": {"this_property": ["r²SCAN single point (14 atoms, 180 k-points, spin-polarised): 21 s on 8 vCPUs (Intel Xeon).", "NumPy and SciPy, dipolar sum over the spin density: 5 s on 8 vCPUs (Intel Xeon).", "r²SCAN single point with force-theorem magnetic anisotropy, continued from the converged state (14 atoms, 180 k-points, 1,440-point k-mesh for the non-self-consistent bands, spin-polarised): 7.8 min on 8 vCPUs (Intel Xeon).", "Together these used 66 vCPU-minutes."]}}